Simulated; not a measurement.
{"formula": "BiMgO2F", "space_group": "P4mm", "property": "spin–orbit splittings at the band edges", "method": {"name": "r²SCAN with spin–orbit coupling", "program": "dft", "known_error": "In our tests on 11 semiconductors with no atom heavier than tellurium, r²SCAN's split-off energies were typically 5% under the measured ones (in Carrier and Wei, arXiv:cond-mat/0403409), while its gaps are usually too narrow, and its spin splittings have had only one test against measurement (Sakano et al., arXiv:1205.3005)."}, "notes": ["The bands, and so the gap, were made self-consistent with spin–orbit coupling, with no atom moved.", "Coordinates of k are in the reciprocal axes of the conventional cell.", "The remaining notes are on the crystal's structure and ground state.", "With spin–orbit coupling a gap in r²SCAN is usually too narrow, so it needn't be nearer the real one than the gap without."], "structure": {"cell": {"a": 3.836, "c": 4.833}, "sites": [["Bi", "1a", 0, 0, 0], ["Mg", "1b", 0.5, 0.5, 0.3704], ["O", "2c", 0.5, 0, 0.236], ["F", "1b", 0.5, 0.5, 0.7643]], "relaxed_in": "r²SCAN", "starting_structure": "a calculated one from the Open Quantum Materials Database"}, "values": {"r²SCAN_gap_without_the_coupling_eV": 2.75, "r²SCAN_gap_with_the_coupling_eV": 2.5, "valence_top_at": "near k = (0.5, 0.02, 0.5)", "conduction_bottom_at": "near k = (0.03, 0.03, 0.5)", "valence_spin_splitting_meV": 27, "valence_spin_splitting_coefficient_α_eV_Å": 0.39, "conduction_spin_splitting_meV": 150, "conduction_spin_splitting_coefficient_α_eV_Å": 1.3}, "ground_state": {"method": "r²SCAN", "program": "dft", "energy_above_hull_meV_per_atom": 2, "magnetic_order": "none"}, "notes_on_the_results": {"notes": ["Without the coupling, neither edge is a threefold level that lies clear of the other bands, so no split-off energy is given.", "Spins at the valence edge: the band's two branches lie 27 meV apart. The edge lies 0.034 Å⁻¹ from R, where time reversal makes them meet, and 6.4 meV higher than the band there. Near R they part by 2αk, with a linear coefficient α of 0.39 eV Å along [0 1 0] and next to nothing across it. The spins keep mostly to one axis, along [1 0 0]. Their component along it makes up 100% of their squared length, with each direction of k weighted by its splitting squared. The points that are equivalent to it, or nearly, have other axes, and over them all the share is 50%. Rashba's pattern makes up 55% of the spins' squared length, with the same weights.", "Spins at the conduction edge: the band's two branches lie 154 meV apart. The edge lies 0.060 Å⁻¹ from Z, where time reversal makes them meet, and 38 meV lower than the band there. Near Z they part by 2αk, with a linear coefficient α of 1.30 eV Å across [0 0 1] and next to nothing along it. The spins circle round the point at right angles to k, in Rashba's pattern. Their component along any one axis makes up at most 50% of their squared length, with each direction of k weighted by its splitting squared. Rashba's pattern makes up 100% of the spins' squared length, with the same weights.", "The remaining notes are on the crystal's structure and ground state.", "Without spin–orbit coupling, a wide gap in r²SCAN of an oxide of Bi is typically within about 10% of the measured edge of absorption."]}, "run_times": {"this_property": ["r²SCAN+SOC single point with band energies (5 atoms, 150 k-points, with a search for the band edges over many further k-points): 9 s on 16 vCPUs (AMD EPYC)."]}}